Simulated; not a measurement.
{"formula": "K2CaCu6O2(AsO4)4", "space_group": "C2", "property": "orbital make-up of the electronic states", "method": {"name": "r²SCAN+U (U = 3 eV on Cu), with Löwdin's projections of the states", "program": "our DFT code", "known_error": "In our tests on eleven compounds of Cr to Ni, VASP's U, which acts on other orbitals than our DFT code's, gave the d states 1 to 9 points more of the valence edge, in one made the lowest empty state another band's, and moved the d states' centre up by up to 0.4 eV and the anion's p down by up to 0.6 in the five where those were compared, while another choice of orbitals often changes a share by 10 to 60% of itself."}, "notes": ["Our DFT code projects the states on free atoms' orbitals, made orthogonal by Löwdin's method, and our own script averages over energy, so counts and shares are approximate.", "A shell's centre is the mean energy of the middle 80% of its filled states, over all its element's atoms, and its marks are the means around their 10% and 90% points. Its count includes its share of the bonds, so a formally empty shell has one too.", "What a shell has below the lowest energy that is counted, as in the 2s bands of N, O and F, is left out, so its count can be short.", "Energies are from the valence-band top, and states are counted down to −12 eV, or −17 for K 3p and As 4s. A shell may have gaps between its marks, so its centre is a mean and needn't be a level. Weight in a distant band can pull a mark far out, and the centre too.", "The U lowers the filled states of the shell that it acts on and raises the empty ones, so these figures depend on its size.", "The shares of the highest filled and the lowest empty state are means over any states that are degenerate with them. Those within 0.3 eV can differ, since a flatter band nearby can outweigh that state.", "The rest of the states lies in shells that aren't named, such as most elements' outer s, or in no orbital, as between the atoms. Most metals' empty p shells aren't projected on, so their neighbours' counts and shares take in part of that weight.", "The empty d shell of Ca is projected on for the shares, and not for the counts.", "The d shell of Ca is wide enough to take in part of the neighbours' states, so its weight in the filled states can be too high.", "The remaining notes are on the crystal's structure and ground state.", "In our tests on ten oxides and oxychlorides of divalent Cu, the gap in r²SCAN with a U missed measured ones by 0.4 eV on average, and was from 1.0 too narrow to 0.4 too wide.", "r²SCAN+U can choose the wrong magnetic order, or give one to a crystal that really has none."], "caution": "The crystal's structure or ground state is in some doubt; see the notes after the results.", "values": {"filled_shells": {"K 3p": {"electrons_per_atom": 6.0, "centre_eV": -12.36, "lower_mark_eV": -12.4, "upper_mark_eV": -12.3}, "Cu 3d": {"electrons_per_atom": 9.2, "centre_eV": -3.57, "lower_mark_eV": -5.8, "upper_mark_eV": -1.6}, "As 4s": {"electrons_per_atom": 0.5, "centre_eV": -9.18, "lower_mark_eV": -9.6, "upper_mark_eV": -7.2}, "As 4p": {"electrons_per_atom": 1.2, "centre_eV": -5.41, "lower_mark_eV": -6.7, "upper_mark_eV": -2.9}, "O 2p": {"electrons_per_atom": 5.1, "centre_eV": -3.24, "lower_mark_eV": -6.5, "upper_mark_eV": -1.2}}, "shares_within_0.3_eV_of_the_valence_band_top_percent": {"O 2p": 74, "Cu 3d": 24, "the rest": 2}, "shares_within_0.3_eV_of_the_conduction_band_bottom_percent": {"Cu 3d": 67, "O 2p": 26, "As 4p": 1, "the rest": 6}, "shares_of_the_highest_filled_state_percent": {"O 2p": 76, "Cu 3d": 23, "the rest": 1}, "shares_of_the_lowest_empty_state_percent": {"Cu 3d": 73, "O 2p": 18, "As 4p": 2, "the rest": 7}, "other_spins_edge_below_the_valence_band_top_eV": 0.28, "other_spins_edge_above_the_conduction_band_bottom_eV": 0.05, "top_and_bottom_have_opposite_spins": true}, "structure": {"cell": {"a": 17.373, "b": 5.658, "c": 8.564, "beta": 93.13}, "sites": [["K", "4c", 0.2031, 0, 0.7916], ["Ca", "2a", 0, 0.0574, 0], ["Cu", "2b", 0, 0.3036, 0.5], ["Cu", "2b", 0, 0.7929, 0.5], ["Cu", "4c", 0.0837, 0.5216, 0.2308], ["Cu", "4c", 0.1775, 0.4671, 0.5256], ["As", "4c", 0.0896, 0.5158, 0.8497], ["As", "4c", 0.1456, 0.0073, 0.3515], ["O", "4c", 0.0172, 0.3334, 0.7788], ["O", "4c", 0.0627, 0.7985, 0.8453], ["O", "4c", 0.0758, 0.0426, 0.4848], ["O", "4c", 0.0737, 0.554, 0.4557], ["O", "4c", 0.1097, 0.3999, 0.0302], ["O", "4c", 0.1108, 0.8708, 0.1885], ["O", "4c", 0.1708, 0.4807, 0.7516], ["O", "4c", 0.1761, 0.2871, 0.3201], ["O", "4c", 0.2166, 0.8451, 0.4439]], "relaxed_in": "r²SCAN+U (U = 3 eV on Cu)", "starting_structure": "a calculated one from the Materials Cloud three-dimensional crystals database, as copied in the data set Massive Atomic Diversity"}, "ground_state": {"method": "r²SCAN+U", "program": "our DFT code", "energy_above_hull_meV_per_atom": 0, "magnetic_order": "ferrimagnetic", "kind_of_order_is_decided_in_this_method": false}, "notes_on_the_results": {"notes": ["The highest energy at which K 3p holds most of the states is −12.28 eV, and the next band begins 2.55 eV above that.", "The remaining notes are on the crystal's structure and ground state.", "The magnetic order is undecided, since the lowest states are too close to rank with confidence.", "The electrons with a U may settle in several states, and this is the lowest that a search found in this cell."]}, "run_times": {"this_property": ["Our DFT code, r²SCAN+U single point with density of states, 2 runs (31 atoms, 75 k-points, 847-point k-mesh for the density of states, spin-polarised): 8.9 to 10 min each on 16 vCPUs (AMD EPYC).", "Of these, the runs added for the analysis of the shells (methods run: r²SCAN+U) used 2.4 vCPU-hours.", "Of these, the runs added for the analysis of the band edges (methods run: r²SCAN+U) used 2.7 vCPU-hours.", "A calculation may also rest on runs that weren't added for it."]}}